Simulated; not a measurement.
{"formula": "Rb3AlO3", "space_group": "C2/m", "property": "effective masses", "method": {"name": "r²SCAN without spin–orbit coupling or phonons, as the bare bands' conductivity masses, averaged over each edge's carriers at 300 K", "program": "The DFT code and BoltzTraP2 26.3.1", "known_error": "We have no test on bands as narrow as its holes', whose masses depend strongly on the functional, and whose real carriers often hop as small polarons, while in our tests the electrons' masses of 12 semiconductors were 8% off HSE06's."}, "notes": ["A carrier's mass is the harmonic mean over directions.", "The distance to the next band is the least at one k-point, among the states within 0.1 eV of the edge.", "A density-of-states mass gives the effective density of states at 300 K, and can lie under the conductivity mass where a band isn't parabolic.", "The remaining notes are on the crystal's structure and ground state.", "The gap in r²SCAN is typically 20 to 30% too narrow, by our tests."], "caution": "The crystal's structure or ground state is in some doubt; see the notes after the results.", "structure": {"cell": {"a": 7.27, "b": 11.414, "c": 6.773, "beta": 104.38}, "sites": [["Rb", "4g", 0, 0.1974, 0], ["Rb", "4h", 0, 0.268, 0.5], ["Rb", "4i", 0.3701, 0, 0.1528], ["Al", "4i", 0.1566, 0, 0.6457], ["O", "4i", 0.0979, 0, 0.3662], ["O", "8j", 0.226, 0.3735, 0.2387]], "relaxed_in": "r²SCAN", "starting_structure": "a calculated one from the Materials Project"}, "values": {"electron_mass_mₑ": 0.41, "electron_masses_by_direction_mₑ": {"at 30° from the normal to the ab plane": 0.39, "along b": 0.39, "at 30° from a": 0.45}, "electron_density_of_states_mass_mₑ": 0.4, "effective_density_of_conduction_states_at_300_K_per_cm3": 6.4e+18, "conduction_bottom_at": "Γ", "distance_to_the_next_conduction_band_eV": 1.92, "hole_mass_mₑ": 11, "hole_masses_by_direction_mₑ": {"at 23° from the normal to the ab plane": 8.4, "at 23° from a": 11, "along b": 16}, "hole_density_of_states_mass_mₑ": 8.4, "effective_density_of_valence_states_at_300_K_per_cm3": 6.1e+20, "valence_top_at": "Γ", "distance_to_the_next_valence_band_eV": 0.0}, "ground_state": {"method": "r²SCAN", "program": "dft", "energy_above_hull_meV_per_atom": 0, "magnetic_order": "none"}, "notes_on_the_results": {"notes": ["The remaining notes are on the crystal's structure and ground state.", "Learned potentials relaxed some other structures of this formula and put them higher, and DFT didn't calculate them, so one may still be lower."]}, "run_times": {"this_property": ["r²SCAN single point with band energies, 5 runs (14 atoms, 32 k-points): from 7 s (bands at 64 k-points) to 14 s (bands at 320 k-points) on 16 vCPUs (AMD EPYC), summing to 50 s.", "r²SCAN single point with band energies (14 atoms, 32 k-points, bands at 48 k-points): 18 s on 4 vCPUs (AMD EPYC).", "BoltzTraP2, band interpolation and Boltzmann transport (14 atoms, 6 bands, 458 irreducible k-points): 18 s on 4 vCPUs (Intel Xeon).", "Together these used 16 vCPU-minutes."]}}